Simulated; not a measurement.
{"formula": "Ag5As", "space_group": "Amm2", "property": "orbital make-up of the electronic states", "method": {"name": "r²SCAN, with Löwdin's projections of the states", "program": "our DFT code", "known_error": "In our tests on 61 crystals, our DFT code and VASP agreed within 0.05 eV on a centre and 1 point on a share nine times in ten, but another choice of orbitals often changes a share by 10 to 60% of itself, and typically moves a centre by 0.1 eV, or by 0.3 for an early metal's d and 0.7 for a metal's p."}, "notes": ["Our DFT code projects the states on free atoms' orbitals, made orthogonal by Löwdin's method, and our own script averages over energy, so counts and shares are approximate.", "A shell's centre is the mean energy of the middle 80% of its filled states, over all its element's atoms, and its marks are the means around their 10% and 90% points. Its count includes its share of the bonds, so a formally empty shell has one too.", "Energies are from the Fermi level, and states are counted down to −12 eV, or −17 for As 4s and As 4p. A shell may have gaps between its marks, so its centre is a mean and needn't be a level. Weight in a distant band can pull a mark far out, and the centre too.", "Densities of states are of both spins, and are converged to about 5%, except beside narrow peaks and in dips. Those at the Fermi level are averaged over about 0.1 eV, so beside a steep edge they take in its tail."], "caution": "Some of these results are doubtful; see the notes after them.", "structure": {"cell": {"a": 4.764, "b": 2.914, "c": 15.28}, "sites": [["Ag", "2a", 0, 0, 0], ["Ag", "2a", 0, 0, 0.3337], ["Ag", "2a", 0, 0, 0.6648], ["Ag", "2b", 0.5, 0, 0.1067], ["Ag", "2b", 0.5, 0, 0.4429], ["As", "2b", 0.5, 0, 0.7729]], "relaxed_in": "r²SCAN", "starting_structure": "a calculated one from the Alexandria database"}, "values": {"filled_shells": {"Ag 4d": {"electrons_per_atom": 9.9, "centre_eV": -4.81, "lower_mark_eV": -6.1, "upper_mark_eV": -3.5}, "As 4s": {"electrons_per_atom": 1.9, "centre_eV": -10.66, "lower_mark_eV": -12.7, "upper_mark_eV": -3.0}, "As 4p": {"electrons_per_atom": 3.7, "centre_eV": -3.58, "lower_mark_eV": -6.7, "upper_mark_eV": -0.7}}, "states_at_the_fermi_level_per_eV_per_atom": 0.26, "mean_states_per_eV_per_atom_in_ranges_from_the_fermi_level": {"−1.5 to 0 eV": 0.28, "−0.3 to 0 eV": 0.26, "0 to 0.3 eV": 0.28, "0 to 1.5 eV": 0.29}, "shares_at_the_fermi_level_percent": {"As 4p": 31, "Ag 4d": 13, "As 4s": 3, "the rest": 54}, "states_at_the_fermi_level_per_eV_per_atom_of_its_element": {"Ag 4d": 0.04, "As 4s": 0.044, "As 4p": 0.49}}, "ground_state": {"method": "r²SCAN", "program": "our DFT code", "energy_above_hull_meV_per_atom": 86, "magnetic_order": "none"}, "notes_on_the_results": {"notes": ["Within 1.5 eV of the Fermi level the density of states, per eV and atom and averaged over about 0.1 eV, is highest (0.35) at +1.25 eV. Within 1.5 eV of the Fermi level it is lowest (0.22) at +0.55 eV.", "The rest of the states lies in shells that aren't named, such as most elements' outer s, or in no orbital, as between the atoms. At the Fermi level it is so large that the named shells are a poor description. Most metals' empty p shells aren't projected on, so their neighbours' counts and shares take in part of that weight."]}, "run_times": {"this_property": ["Our DFT code, r²SCAN single point with density of states (6 atoms, 1,152 k-points, 7,406-point k-mesh for the density of states): 58 s on 16 vCPUs (AMD EPYC)."]}}